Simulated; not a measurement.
{"material": "Ni(001) on MgCO₃(10−14) (calcite structure)", "family": "metal films on oxides and halides", "design": {"metal": "Ni(001)", "substrate": "MgCO3(10-14)"}, "interface": "Ni(001) on MgCO₃(10−14) (calcite structure)", "metal_structure": "fcc", "model": "A clean film on a clean face, at 0 K. It is strained to a common cell with at least six of its atoms to a layer, and never to a smaller one or a multiple of that, even where the two lattices match, so it usually meets the face at many different sites. The work of adhesion is the work to part them, or twice the metal's surface energy if that is less. The contact angle follows from it by the Young–Dupré equation.", "method": "r²SCAN+rVV10 with PAW at 450 eV, in the DFT code. The learned potential PET-MAD searched for the face's reconstruction and the film's placing, and DFT relaxed the lowest that it found, with the ceramic's lower half held and the film's outer layers rigid. There is no dipole correction. Each material's crystal and surface energy, and an insulator's band edges, were calculated once beforehand, and aren't among this design's timed runs.", "check_against_measurements": {"summary": "The work of adhesion was compared with published wetting, mostly read at second hand (Harding 1970, Ogino 1973, Li 1992, Gladkikh 2015, and others). Nearly all is of liquid drops, whose works were divided by 0.78, the median ratio of the liquids' measured tensions to the calculated surface energies. On 46 pairs, changes were 0.73 J/m² off, against 0.84 for predicting none, but changes of substrate alone were no better than predicting none, and Fe, Co and Ni on silica came out about 1 J/m² too low. So the least change is supported only for a change of metal. A single contact angle, fitted to all pairs, does better, at 0.60. Pairs that reacted in the laboratory were left out, though some are allowed here, such as Ti on MgO. The angle was not scored, and the height and the barrier are unchecked. Three pairs that were found later, on Y₂O₃ and BaTiO₃, were missed by 0.4 to 0.6 J/m², and leave those figures nearly as they are. Only 16 of the listed crystals were compared, so the rest are unchecked, as are films of Sb, Bi and compounds.", "properties": {"work of adhesion": {"bar": "missed, with an error in a change of 0.73 J/m² where at most 0.45 was allowed, and 73% of signs right where 80% were needed", "least_change_taken_as_resolved": "0.8 J/m²"}}, "failed": {"a work of adhesion's change between two substrates": "an error in a change of 0.68 J/m², against a bar of 0.45 and 0.60 for predicting no change"}}, "known_limit": "The work to part is the strained film's, while the metal's surface energy is the unstrained one. The contact angle, the cap on the work of adhesion and any interface energy therefore mix the two, and may be biased where the strain changes the film's area by over 5%, as it does in this cell. The size of that bias wasn't calculated.", "warnings": ["The pair was screened for reactions by a potential with no spin, which can miss this metal's."], "work_of_adhesion_J_per_m2": 0.73, "work_to_part_J_per_m2": 0.73, "work_to_part_before_sides_relax_J_per_m2": 0.97, "work_to_part_by_PET_MAD_J_per_m2": 0.41, "given_back_as_sides_relax_J_per_m2": {"film": 0.13, "ceramic": 0.11}, "contact_angle_degrees": 138, "metal_surface_energy_J_per_m2": 2.91, "ceramic_surface_energy_mean_of_both_faces_J_per_m2": 0.78, "first_layer_above_highest_ceramic_atom_angstrom": 2.17, "first_layer_to_nearest_ceramic_atom": {"Ni–O": {"least_angstrom": 2.04, "mean_angstrom": 2.71, "film_atoms": 6, "film_atoms_near_the_least": 2, "near_means_within_angstrom": 0.35}, "Ni–Mg": {"least_angstrom": 3.12, "mean_angstrom": 3.26, "film_atoms": 6, "film_atoms_near_the_least": 6, "near_means_within_angstrom": 0.35}, "Ni–C": {"least_angstrom": 2.9, "mean_angstrom": 3.25, "film_atoms": 6, "film_atoms_near_the_least": 3, "near_means_within_angstrom": 0.35}}, "in_the_top_angstrom_of_a_cell_of_the_bare_face": "4 O, 2 C and 2 Mg", "area_angstrom2": 33.7, "film_principal_strains": [-0.0097, -0.0564], "angle_as_laid_between_film_shortest_in_plane_bond_and_face_shortest_repeat_degrees": 0.0, "k_mesh": [6, 4, 1], "electron_barrier_with_HSE06_edges_eV": 2.6, "ceramic_HSE06_gap_on_its_mesh_eV": 7.18, "barrier_range_over_the_middle_atoms_eV": 0.12, "barrier_definition": "The bulk's HSE06 conduction edge, lined up on the electrostatic potential at the slab's middle atoms, less the slab's r²SCAN+rVV10 Fermi level. The range is the span of those atoms' line-ups. That span is between single sites of a thin, relaxed slab, and isn't the mean's error. In 173 test designs the innermost atoms alone moved the mean by at most about 0.25 eV.", "bulk_HSE06_and_r2SCAN_edges_seconds_on_16_CPUs": 46, "crystals": ["MgCO₃ is indexed in R-3c, with a = 4.626 Å, c = 14.847 Å, as DFT relaxed it. It started from the Crystallography Open Database's entry 9000971, which PET-MAD relaxed first."], "structure_relaxed_by_PET_MAD": {"cell_angstrom": [[-2.48, 3.904, 0.0], [-6.146, -3.904, 0.0], [0.0, 0.0, 28.175]], "elements": ["O", "O", "Mg", "C", "Mg", "O", "C", "O", "O", "O", "O", "O", "Mg", "C", "Mg", "C", "O", "O", "O", "O", "O", "O", "Mg", "C", "Mg", "C", "O", "O", "O", "O", "O", "O", "Mg", "C", "Mg", "C", "O", "O", "O", "O", "Ni", "Ni", "Ni", "Ni", "Ni", "Ni", "Ni", "Ni", "Ni", "Ni", "Ni", "Ni", "Ni", "Ni", "Ni", "Ni", "Ni", "Ni", "Ni", "Ni", "Ni", "Ni", "Ni", "Ni"], "positions_angstrom": [[-5.08, 0.361, 5.5], [-1.242, 1.107, 5.5], [-6.741, 1.158, 6.334], [-4.025, 0.232, 6.169], [-1.225, -0.736, 6.333], [-7.746, -0.684, 6.12], [-7.056, -1.788, 6.169], [-3.32, -0.862, 6.12], [-6.007, -1.824, 6.952], [-3.612, 1.196, 6.953], [-1.302, -0.053, 8.246], [-6.155, 0.797, 8.247], [-3.045, 0.823, 8.938], [-0.252, -0.156, 8.981], [-6.103, -1.153, 8.938], [-5.802, 1.791, 8.982], [-4.01, -1.031, 8.958], [-2.045, 2.665, 8.958], [-4.763, 1.694, 9.723], [-6.044, -3.079, 9.723], [-2.426, 0.454, 10.957], [-6.19, -0.437, 10.956], [-7.936, 0.448, 11.672], [-5.161, -0.534, 11.707], [-2.38, -1.511, 11.658], [-2.082, 1.422, 11.715], [-2.773, 2.506, 11.753], [-4.474, -1.619, 11.743], [-1.039, 1.316, 12.469], [-4.814, 0.459, 12.454], [-7.359, 0.09, 13.744], [-2.485, -0.848, 13.679], [-4.173, 0.108, 14.372], [-1.467, -0.872, 14.458], [-7.249, -1.851, 14.388], [-6.95, 1.049, 14.497], [-5.152, -1.767, 14.582], [-3.224, 1.973, 14.567], [-5.851, 0.916, 15.148], [-1.181, 0.178, 15.138], [-12.411, -0.659, 17.366], [-10.023, 0.208, 17.149], [-14.363, -2.122, 17.354], [-14.154, 0.994, 17.142], [-11.766, 1.844, 17.302], [-16.048, -0.472, 17.36], [-14.177, -0.572, 19.098], [-12.078, 0.628, 19.222], [-10.031, 1.883, 19.107], [-12.937, -2.549, 19.149], [-10.849, -1.344, 19.044], [-8.813, -0.06, 19.164], [-12.504, -0.986, 20.942], [-10.455, 0.316, 20.942], [-14.553, -2.287, 20.942], [-13.744, 0.966, 20.942], [-11.695, 2.268, 20.942], [-15.793, -0.335, 20.942], [-14.148, -0.66, 22.675], [-12.1, 0.641, 22.675], [-10.051, 1.943, 22.675], [-12.908, -2.613, 22.675], [-10.859, -1.311, 22.675], [-8.811, -0.01, 22.675]]}, "structure_relaxed_by_DFT": {"cell_angstrom": [[-2.48, 3.904, 0.0], [-6.146, -3.904, 0.0], [0.0, 0.0, 28.175]], "elements": ["O", "O", "Mg", "C", "Mg", "O", "C", "O", "O", "O", "O", "O", "Mg", "C", "Mg", "C", "O", "O", "O", "O", "O", "O", "Mg", "C", "Mg", "C", "O", "O", "O", "O", "O", "O", "Mg", "C", "Mg", "C", "O", "O", "O", "O", "Ni", "Ni", "Ni", "Ni", "Ni", "Ni", "Ni", "Ni", "Ni", "Ni", "Ni", "Ni", "Ni", "Ni", "Ni", "Ni", "Ni", "Ni", "Ni", "Ni", "Ni", "Ni", "Ni", "Ni"], "positions_angstrom": [[-5.08, 0.361, 5.5], [-1.242, 1.107, 5.5], [-6.741, 1.158, 6.334], [-4.025, 0.232, 6.169], [-1.225, -0.736, 6.333], [-7.746, -0.684, 6.12], [-7.056, -1.788, 6.169], [-3.32, -0.862, 6.12], [-6.007, -1.824, 6.952], [-3.612, 1.196, 6.953], [-1.302, -0.053, 8.246], [-6.155, 0.797, 8.247], [-3.045, 0.823, 8.938], [-0.252, -0.156, 8.981], [-6.103, -1.153, 8.938], [-5.802, 1.791, 8.982], [-4.01, -1.031, 8.958], [-2.045, 2.665, 8.958], [-4.763, 1.694, 9.723], [-6.044, -3.079, 9.723], [-2.415, 0.452, 10.931], [-6.185, -0.434, 10.928], [-7.93, 0.445, 11.692], [-5.15, -0.536, 11.682], [-2.373, -1.509, 11.672], [-2.074, 1.427, 11.694], [-2.768, 2.51, 11.701], [-4.465, -1.624, 11.691], [-1.043, 1.327, 12.454], [-4.799, 0.447, 12.43], [-7.349, 0.07, 13.7], [-2.475, -0.833, 13.624], [-4.153, 0.085, 14.393], [-1.455, -0.869, 14.406], [-7.241, -1.836, 14.44], [-6.936, 1.052, 14.428], [-5.136, -1.764, 14.475], [-3.218, 1.971, 14.496], [-5.84, 0.929, 15.076], [-1.178, 0.169, 15.1], [-12.441, -0.711, 17.391], [-10.019, 0.117, 17.13], [-14.432, -2.166, 17.387], [-14.161, 0.969, 17.095], [-11.78, 1.74, 17.238], [-16.073, -0.475, 17.357], [-14.202, -0.586, 19.094], [-12.106, 0.626, 19.216], [-10.073, 1.871, 19.079], [-12.907, -2.535, 19.129], [-10.818, -1.315, 19.032], [-8.794, -0.026, 19.18], [-12.508, -0.978, 20.941], [-10.459, 0.324, 20.941], [-14.556, -2.279, 20.941], [-13.748, 0.974, 20.941], [-11.699, 2.276, 20.941], [-15.796, -0.327, 20.941], [-14.152, -0.652, 22.674], [-12.103, 0.649, 22.674], [-10.054, 1.95, 22.674], [-12.912, -2.605, 22.674], [-10.863, -1.303, 22.674], [-8.814, -0.002, 22.674]]}, "notes_on_the_results": {"warnings": ["Relaxed from where they part, the two sides would give 0.79 J/m². The work to part is less, since a side lies lower when it's relaxed as it was first made."]}, "run_times": ["search of a film's placings with PET-MAD (64 atoms): 62 s on 16 vCPUs (Intel Xeon).", "r²SCAN+rVV10 relaxation of a slab, 5 runs (24 to 64 atoms): 38 to 358 s each on 16 vCPUs (AMD EPYC, Intel Xeon).", "r²SCAN+rVV10 levels of a slab (64 atoms): 251 s on 16 vCPUs (Intel Xeon)."]}